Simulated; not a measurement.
{"formula": "ErBiW2O9", "space_group": "Pnma", "property": "an insulator's quasiparticle gap, as photoemission measures it", "method": {"name": "a repeat of G₀W₀, starting from the crystal as relaxed in r²SCAN", "program": "Our DFT code for the ground state", "settings": {"start": "r²SCAN"}, "as_run": ["VASP couldn't repeat G₀W₀ from r²SCAN. VASP has no PAW file for GW of Er."], "the_first_calculation_in_general": "One step of many-body perturbation theory corrects a starting functional's band edges for screened exchange and correlation. Excitons, phonons and spin–orbit coupling, which usually lower absorption edges, are left out. Started from r²SCAN it averaged 0.1 eV above 24 simple solids' measured gaps, and started from HSE06 0.3, scattering by 0.2. From r²SCAN, shallow filled d levels left gaps too narrow, by 1.4 eV in CuCl and 0.5 in ZnO, probably partly because our basis is incomplete. Our DFT code calculates the quasiparticle levels. Our own scripts extrapolate them in plane waves and k-points, interpolate the corrections onto the crystal's denser bands, and for heavy atoms may estimate spin–orbit coupling from its effect in r²SCAN.", "caveats": ["Our PAW files hold the 4f electrons of Er in the core, as those of a trivalent ion, so its 4f moments and levels are left out unless a method treats that shell by name."]}, "values": {}, "structure": {"cell": {"a": 31.866, "b": 5.627, "c": 3.935}, "sites": [["Er", "4c", 0.1678, 0.25, 0.2371], ["Bi", "4c", 0.0277, 0.25, 0.7872], ["W", "4c", 0.2937, 0.25, 0.2957], ["W", "4c", 0.4199, 0.25, 0.7906], ["O", "4c", 0.2387, 0.25, 0.229], ["O", "4c", 0.2975, 0.25, 0.7482], ["O", "4c", 0.426, 0.25, 0.2453], ["O", "8d", 0.0292, 0.5213, 0.2383], ["O", "8d", 0.1141, 0.5012, 0.2366], ["O", "8d", 0.1788, 0.0283, 0.7326]], "relaxed_in": "r²SCAN", "starting_structure": "a calculated one from the Materials Project"}, "notes_on_the_results": {"notes": ["VASP couldn't repeat G₀W₀ from r²SCAN. VASP has no PAW file for GW of Er."]}}